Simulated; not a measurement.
{"formula": "Ag6AlF12", "space_group": "R-3", "property": "Bader charges", "method": {"name": "r²SCAN, with Bader's analysis of the density", "program": "our DFT code", "known_error": "In our tests on over 100 crystals, our DFT code's and VASP's mean charges of an element differed by 0.01 e in the median, and by about 0.3 e at most, in perchlorates, where our DFT code's match a calculation with all the electrons."}, "notes": ["Sites are numbered by element in the order of the structure's list, and are given only where an element's atoms differ by 0.05 e or more.", "A Bader charge is not an oxidation state: in a salt it's usually smaller, and in an alloy it also counts how the atoms share the space.", "Our own script averages the atoms' charges, and gives any maximum of the density on a bond between two like atoms of a non-metal or metalloid to those atoms.", "Electrons between the atoms, as in an electride, count as an atom's unless the density has a maximum there.", "The remaining notes are on the crystal's structure and ground state.", "Without a U, r²SCAN can turn an insulating oxide or halide with moments into a metal.", "r²SCAN can give a metal moments that are too large, or that the real one lacks, and can choose the wrong order."], "caution": "The crystal's structure or ground state is in some doubt; see the notes after the results.", "structure": {"cell": {"a": 9.65, "c": 9.801}, "sites": [["Ag", "18f", 0.0482, 0.2598, 0.6595], ["Al", "3a", 0, 0, 0], ["F", "18f", 0.0328, 0.2224, 0.3948], ["F", "18f", 0.0678, 0.1792, 0.8971]], "relaxed_in": "r²SCAN", "starting_structure": "a calculated one from the Alexandria database"}, "values": {"mean_charges_e": {"Ag": 1.06, "Al": 2.63, "F": -0.75}, "charges_of_unlike_sites_e": {"F1": -0.67, "F2": -0.83}, "mean_basin_volumes_Å3": {"Ag": 17.0, "Al": 3.0, "F": 13.2}}, "ground_state": {"method": "r²SCAN", "program": "our DFT code", "energy_above_hull_meV_per_atom": 10, "magnetic_order": "ferromagnetic", "kind_of_order_is_decided_in_this_method": false}, "notes_on_the_results": {"notes": ["The remaining notes are on the crystal's structure and ground state.", "The magnetic order is undecided, since the lowest states are too close to rank with confidence."]}, "run_times": {"this_property": ["Our DFT code, r²SCAN single point with Bader charges (19 atoms, 324 k-points, spin-polarised): 42 s on 16 vCPUs (AMD EPYC)."]}}